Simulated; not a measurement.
{"material": "amorphous SiO₂/largely crystalline HfO₂ with an oxide layer of 75% Ca and 25% Ra", "family": "dipole layers between amorphous silica and largely crystalline hafnia", "design": {"dopant": "Ca", "codopant": "Ra", "share": 25}, "added_cations_1e14_per_cm2": {"Ca": 5.44, "Ra": 1.81}, "method": "Learned potentials made this structure. NEP89 quenched the two films, and PET-MAD relaxed them, and then, with every mass set to 25 u, melted the middle of the stack at 5000 K, held it at 3200 K for 4.5 ps, cooled it to 1400 K in 9 ps and then to 100 K, and relaxed it. r²SCAN at 500 eV (PAW, Γ point, dipole correction) then relaxed it for up to 12 steps, towards 0.12 eV/Å. Atoms tagged 0 stayed where the potentials put them, and those tagged 2 moved as one body. The undoped stacks' and crystalline oxides' values were calculated beforehand in the DFT code, with the same PAW files. A threshold shift is the vacuum step of a blank, which is the same stack with a layer of HfO₂, less this stack's.", "check_against_measurements": "This method missed its check: for six elements, differences between mean shifts were 0.32 V off, where 0.25 was allowed and predicting no change gives 0.44. That supports a large change's direction, and not its size. The other quantities are unchecked. No measured shift was compared for Ca. No measured shift was compared for Ra.", "limits": "There is no silicon channel, gate metal or fixed charge, and the layer was put at the interface by hand. The potentials have no explicit long-range electrostatics. PET-MAD's energies favour large dipoles more than r²SCAN's do, so it probably exaggerates differences between layers. The slab's free faces can set its gap. The melt's height is fixed by an assumed volume for each oxide, which the added thickness mostly repeats.", "note": "This is one small glass. Its step scatters from glass to glass by 0.6 to 1.2 V, depending on the layer, so only the mean of many is a prediction. A state's shares are as the DFT code divides it among the atoms, and another division would give other shares.", "zero_of_the_shifts": "The blank only adds HfO₂ to HfO₂, which should shift nothing, yet its vacuum step lies 0.26 ± 0.05 V from that of the stack with no layer, for an unknown cause. So the zero of these shifts is unsure by about that much, and those from the blank were mostly more negative than the measured ones.", "threshold_shift_of_all_cells_V": {"mean": -1.107, "standard_error": 0.083, "cells": 127, "mean_from_the_stack_with_no_layer": -0.846}, "r2SCAN": {"vacuum_step_hafnia_less_silica_eV": -0.663, "slab_gap_eV": 4.233, "highest_filled_state_shares": {"O": 0.93, "Si": 0.0, "Hf": 0.04, "Ra": 0.02, "Ca": 0.01}, "lowest_empty_state_shares": {"O": 0.58, "Si": 0.04, "Hf": 0.25, "Ra": 0.05, "Ca": 0.09}, "threshold_shift_V": -0.071, "largest_force_left_eV_per_angstrom": 0.106, "dopants": {"Ca": {"effective_coordination_number": 4.5, "oxygen_bond_angstrom": 2.308, "share_of_its_oxygens_on_Si": 0.43, "share_of_its_oxygens_on_Hf": 0.61}, "Ra": {"effective_coordination_number": 5.16, "oxygen_bond_angstrom": 2.718, "share_of_its_oxygens_on_Si": 0.3, "share_of_its_oxygens_on_Hf": 0.8}}, "Si_O_Si_bridges": 43, "oxygens_on_one_Si": 10, "O_O_bonds": 0}, "structure_from_the_learned_potentials": {"cell_angstrom": [10.5, 10.5, 29.0], "elements": "O O Si O O O O O O O Si O O O Si Si O O Si Si O O Si Si O O Si O Si Si O Si Si Si Si Si O Si Si O Si O Si O O O O O Si O O O O O O Si O O O O O O O Si O O Si O O O O O O Hf Hf Hf O O O Hf O O O O O Hf O O O Hf Hf Hf O O O Hf O O O O O Hf O O O O O O O Hf O O O O Hf O Hf O O Hf Hf O O O Hf O O O O O Hf O Hf Hf Hf Hf O Hf O O O Hf O Hf O Ra Ra O Ca O O O Ca O Ca Ca O Ca Ca O", "tags": "1010001011010010111101101000001110001111111110101111000010000010000101112211222121112211111212222121121221212212111112122111222222211112111222211111111111111111", "positions_angstrom": [[8.451, 8.532, 10.116], [10.096, 2.97, 6.107], [1.041, 10.103, 11.466], [10.276, 7.886, 8.23], [8.275, 9.634, 7.587], [0.673, 5.413, 7.349], [8.331, 4.513, 10.53], [6.567, 9.819, 5.442], [1.001, 6.47, 9.814], [7.642, 4.721, 15.239], [7.968, 6.648, 6.456], [4.921, 1.696, 12.433], [10.433, 0.871, 7.652], [6.603, 4.826, 8.448], [4.828, 3.261, 11.883], [10.237, 1.318, 6.097], [4.989, 4.121, 13.226], [8.49, 5.149, 17.808], [9.3, 1.421, 12.294], [1.612, 5.176, 10.51], [8.426, 7.992, 5.6], [2.26, 5.824, 11.867], [3.635, 0.582, 12.413], [3.906, 7.888, 8.006], [6.169, 8.906, 11.3], [9.047, 0.356, 5.473], [1.273, 0.52, 8.483], [5.052, 3.951, 6.627], [8.095, 9.594, 5.974], [8.754, 8.41, 8.539], [5.849, 3.876, 10.784], [4.598, 8.761, 10.962], [3.046, 2.927, 9.535], [2.573, 0.771, 5.943], [4.541, 2.48, 7.077], [5.128, 10.182, 6.107], [1.449, 8.582, 11.946], [8.835, 5.215, 16.165], [7.45, 7.845, 11.234], [8.044, 7.834, 12.7], [6.85, 4.958, 10.064], [4.026, 10.25, 11.068], [2.437, 7.393, 12.486], [2.574, 4.487, 9.375], [3.97, 7.771, 12.083], [2.347, 10.496, 7.378], [10.102, 2.329, 13.403], [4.578, 6.407, 7.857], [9.581, 3.576, 10.142], [0.428, 4.143, 10.866], [6.731, 6.474, 10.656], [9.372, 2.109, 10.801], [7.896, 7.128, 8.025], [5.435, 1.147, 6.789], [3.135, 2.264, 6.281], [9.962, 4.317, 7.069], [7.827, 1.242, 12.879], [4.354, 2.448, 8.684], [2.32, 7.533, 7.767], [6.473, 6.124, 6.099], [8.878, 5.3, 6.346], [1.109, 0.936, 5.262], [4.182, 8.296, 9.511], [0.96, 6.769, 8.243], [9.624, 3.639, 8.516], [4.681, 8.892, 6.992], [5.628, 5.337, 7.25], [1.845, 1.924, 9.144], [3.78, 10.468, 5.183], [10.083, 10.46, 12.123], [2.325, 7.083, 14.037], [1.018, 10.114, 9.819], [5.851, 5.646, 21.806], [7.106, 2.144, 23.388], [8.664, 1.92, 19.583], [5.714, 1.784, 19.383], [8.574, 5.648, 21.993], [5.852, 2.144, 21.805], [5.814, 0.395, 23.762], [3.707, 9.504, 18.791], [5.812, 7.401, 23.762], [1.78, 0.113, 18.738], [10.218, 4.244, 16.095], [9.131, 6.834, 16.039], [0.559, 3.896, 23.754], [9.69, 7.396, 22.28], [3.915, 10.318, 13.775], [2.287, 2.961, 14.642], [4.468, 2.349, 17.762], [0.07, 0.33, 17.37], [0.539, 2.55, 15.09], [7.108, 9.143, 23.388], [7.144, 3.356, 19.814], [3.326, 2.147, 22.002], [5.855, 9.141, 21.804], [9.689, 3.896, 22.28], [0.56, 0.396, 23.755], [7.398, 6.962, 19.662], [8.576, 9.145, 21.994], [4.599, 3.85, 20.062], [9.935, 0.348, 20.071], [4.438, 7.399, 22.292], [0.315, 6.172, 18.259], [8.256, 7.394, 23.811], [3.001, 3.896, 23.814], [4.932, 8.134, 19.676], [5.813, 3.898, 23.763], [5.443, 5.467, 18.14], [8.254, 3.896, 23.806], [1.851, 9.145, 23.387], [9.749, 3.688, 20.111], [0.559, 7.396, 23.755], [7.761, 8.842, 17.98], [7.445, 1.654, 17.986], [6.425, 5.188, 19.792], [6.914, 9.053, 15.249], [7.092, 0.037, 16.683], [0.602, 5.64, 21.798], [2.338, 8.095, 19.31], [1.852, 5.644, 23.386], [7.108, 5.646, 23.387], [10.405, 8.851, 17.858], [4.155, 0.618, 20.165], [9.801, 7.667, 20.161], [9.689, 0.397, 22.282], [3.324, 9.149, 22.002], [3.0, 0.397, 23.817], [3.325, 5.648, 22.0], [0.599, 2.144, 21.8], [8.255, 0.395, 23.809], [4.44, 0.397, 22.293], [7.199, 0.51, 20.241], [9.019, 7.221, 18.341], [0.714, 9.038, 19.763], [6.694, 9.041, 19.726], [4.441, 3.899, 22.29], [1.969, 3.808, 18.628], [3.854, 4.194, 17.994], [5.668, 10.295, 18.291], [0.601, 9.141, 21.8], [8.572, 2.145, 21.993], [1.853, 2.146, 23.386], [2.998, 7.396, 23.815], [0.041, 4.263, 18.395], [3.386, 3.027, 11.134], [5.788, 6.817, 15.806], [1.886, 7.338, 16.582], [10.12, 2.176, 18.002], [6.801, 2.883, 14.246], [1.244, 0.846, 15.904], [9.062, 0.148, 16.07], [6.037, 1.142, 15.401], [8.973, 8.652, 14.521], [3.608, 9.251, 16.861], [3.075, 4.868, 14.084], [6.238, 10.234, 13.452], [2.023, 0.746, 12.131], [3.703, 0.843, 15.792], [2.085, 1.971, 19.991], [3.49, 5.196, 16.309]]}, "structure_after_r2SCAN": {"cell_angstrom": [10.5, 10.5, 29.0], "elements": "O O Si O O O O O O O Si O O O Si Si O O Si Si O O Si Si O O Si O Si Si O Si Si Si Si Si O Si Si O Si O Si O O O O O Si O O O O O O Si O O O O O O O Si O O Si O O O O O O Hf Hf Hf O O O Hf O O O O O Hf O O O Hf Hf Hf O O O Hf O O O O O Hf O O O O O O O Hf O O O O Hf O Hf O O Hf Hf O O O Hf O O O O O Hf O Hf Hf Hf Hf O Hf O O O Hf O Hf O Ra Ra O Ca O O O Ca O Ca Ca O Ca Ca O", "tags": "1010001011010010111101101000001110001111111110101111000010000010000101112211222121112211111212222121121221212212111112122111222222211112111222211111111111111111", "positions_angstrom": [[8.45, 8.526, 10.105], [10.096, 2.97, 6.107], [1.072, 10.04, 11.428], [10.276, 7.886, 8.23], [8.275, 9.634, 7.587], [0.673, 5.413, 7.349], [8.326, 4.438, 10.538], [6.567, 9.819, 5.442], [0.978, 6.435, 9.801], [7.791, 4.479, 15.226], [7.968, 6.648, 6.456], [4.914, 1.692, 12.441], [10.433, 0.871, 7.652], [6.603, 4.826, 8.448], [4.834, 3.241, 11.867], [10.237, 1.318, 6.097], [5.034, 4.119, 13.189], [8.698, 4.973, 17.767], [9.311, 1.327, 12.217], [1.607, 5.132, 10.466], [8.426, 7.992, 5.6], [2.319, 5.763, 11.781], [3.686, 0.53, 12.403], [3.906, 7.888, 8.006], [6.202, 8.832, 11.319], [9.047, 0.356, 5.473], [1.273, 0.52, 8.483], [5.052, 3.951, 6.627], [8.095, 9.594, 5.974], [8.754, 8.41, 8.539], [5.834, 3.841, 10.744], [4.636, 8.746, 10.948], [3.046, 2.909, 9.534], [2.573, 0.771, 5.943], [4.541, 2.48, 7.077], [5.128, 10.182, 6.107], [1.46, 8.507, 11.862], [8.99, 5.01, 16.12], [7.488, 7.786, 11.218], [8.146, 7.734, 12.646], [6.857, 4.914, 10.062], [4.11, 10.252, 11.035], [2.448, 7.325, 12.409], [2.56, 4.453, 9.324], [3.973, 7.736, 12.018], [2.347, 10.496, 7.378], [10.094, 2.202, 13.35], [4.578, 6.407, 7.857], [9.587, 3.526, 10.134], [0.428, 4.108, 10.852], [6.757, 6.429, 10.638], [9.419, 2.036, 10.732], [7.896, 7.128, 8.025], [5.435, 1.147, 6.789], [3.135, 2.264, 6.281], [9.962, 4.317, 7.069], [7.813, 1.173, 12.73], [4.354, 2.448, 8.684], [2.32, 7.533, 7.767], [6.473, 6.124, 6.099], [8.878, 5.3, 6.346], [1.109, 0.936, 5.262], [4.216, 8.314, 9.489], [0.96, 6.769, 8.243], [9.624, 3.639, 8.516], [4.681, 8.892, 6.992], [5.628, 5.337, 7.25], [1.842, 1.913, 9.146], [3.78, 10.468, 5.183], [10.107, 10.378, 12.057], [2.287, 6.995, 13.942], [1.048, 10.076, 9.784], [6.172, 5.509, 21.66], [7.427, 2.007, 23.241], [8.948, 1.791, 19.449], [6.0, 1.659, 19.268], [8.895, 5.511, 21.846], [6.173, 2.008, 21.659], [6.135, 0.258, 23.616], [3.993, 9.336, 18.699], [6.133, 7.264, 23.616], [2.077, -0.038, 18.589], [10.396, 4.088, 16.0], [9.244, 6.632, 15.95], [0.88, 3.76, 23.608], [10.012, 7.26, 22.134], [4.012, 10.217, 13.722], [2.3, 2.846, 14.416], [4.717, 2.188, 17.641], [0.321, 0.177, 17.261], [0.619, 2.361, 14.992], [7.429, 9.006, 23.241], [7.434, 3.211, 19.699], [3.648, 2.01, 21.855], [6.176, 9.005, 21.658], [10.01, 3.76, 22.133], [0.881, 0.259, 23.608], [7.678, 6.837, 19.55], [8.897, 9.009, 21.847], [4.909, 3.7, 19.923], [10.236, 0.211, 19.913], [4.759, 7.262, 22.146], [0.548, 6.009, 18.116], [8.577, 7.258, 23.664], [3.322, 3.76, 23.668], [5.213, 7.976, 19.636], [6.134, 3.762, 23.616], [5.717, 5.32, 17.995], [8.574, 3.76, 23.66], [2.172, 9.008, 23.241], [10.059, 3.541, 19.977], [0.88, 7.26, 23.608], [8.048, 8.722, 17.864], [7.709, 1.519, 17.862], [6.734, 5.051, 19.62], [7.142, 8.928, 15.155], [7.335, -0.119, 16.584], [0.923, 5.504, 21.652], [2.613, 7.944, 19.196], [2.173, 5.507, 23.24], [7.429, 5.51, 23.241], [10.664, 8.693, 17.719], [4.442, 0.48, 20.037], [10.088, 7.528, 20.023], [10.01, 0.26, 22.135], [3.645, 9.012, 21.855], [3.321, 0.26, 23.67], [3.646, 5.511, 21.854], [0.92, 2.008, 21.653], [8.576, 0.258, 23.663], [4.761, 0.26, 22.147], [7.496, 0.382, 20.12], [9.274, 7.077, 18.216], [0.993, 8.895, 19.62], [6.982, 8.902, 19.616], [4.762, 3.762, 22.144], [2.254, 3.661, 18.5], [4.14, 4.044, 17.86], [5.958, 10.14, 18.213], [0.922, 9.005, 21.653], [8.893, 2.009, 21.847], [2.174, 2.009, 23.24], [3.32, 7.26, 23.669], [0.338, 4.11, 18.259], [3.382, 3.021, 11.126], [5.999, 6.622, 15.653], [2.145, 7.216, 16.504], [10.365, 2.037, 17.845], [6.85, 2.764, 14.174], [1.477, 0.712, 15.801], [9.31, 0.023, 15.945], [6.21, 0.975, 15.327], [9.163, 8.443, 14.474], [3.959, 9.095, 16.777], [3.082, 4.785, 14.018], [6.35, 10.109, 13.435], [2.071, 0.653, 12.11], [3.898, 0.681, 15.772], [2.411, 1.825, 19.849], [3.738, 4.986, 16.165]]}, "run_times": ["melt and quench of 2 cells with the learned potential PET-MAD, 64 runs (160 atoms): 3,443 to 6,582 s each on 4 vCPUs (AMD EPYC, Intel Xeon).", "r²SCAN relaxation, 127 runs (160 atoms): 231 to 2,718 s each on 16 vCPUs (AMD EPYC, Intel Xeon).", "HSE06 single point, 4 runs (160 atoms): 812 to 946 s each on 16 vCPUs (Intel Xeon)."]}